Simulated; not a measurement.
{"formula": "Sr2Ni5Cu5", "space_group": "Pmmm", "property": "relaxed structure and formation energy", "method": {"name": "r²SCAN", "program": "dft", "known_error": "On magnetic metals in our tests, it missed measured formation enthalpies by 0.08 eV per atom and volumes by 2% on average. Its competing phases and elements may have used any of our builds. Put on one zero, their energies agreed within 0.13 meV per atom in nine of ten, but about one magnetic run in fifty ended in another state."}, "notes": ["A learned potential took the relaxation's first steps, and DFT finished it. No distortion of lower symmetry was looked for, except any that an order of spins or orbitals brings, so the crystal may be unstable against one.", "The hull is built from a list of measured and predicted phases of these elements, in the same method. Most of those were relaxed by a learned potential and then loosely by DFT, which in a few left the potential's cell as it was.", "In our tests the cohesive energies of 22 transition metals missed by 0.4 eV per atom on average, and a compound carries its elements' errors in proportion.", "The states at the Fermi level are averaged over about 0.1 eV.", "A label such as Sr1 counts that element's sites, in the structure's order.", "The formation energy is relative to fcc Sr (ferromagnetic in r²SCAN, unlike the real metal; the moments lower that metal by about 8 meV per Sr atom), ferromagnetic fcc Ni and fcc Cu."], "caution": "Some of these results are doubtful; see the notes after them.", "structure": {"cell": {"a": 3.932, "b": 5.149, "c": 8.722}, "sites": [["Sr", "1a", 0, 0, 0], ["Sr", "1g", 0, 0.5, 0.5], ["Ni", "1d", 0.5, 0, 0.5], ["Ni", "2q", 0, 0, 0.3442], ["Ni", "2r", 0, 0.5, 0.1637], ["Cu", "1f", 0.5, 0.5, 0], ["Cu", "4v", 0.5, 0.2491, 0.2523]], "relaxed_in": "r²SCAN", "before_relaxation": {"source": "a calculated one from the Alexandria database", "space_group": "Pmmm", "cell": {"a": 3.981, "b": 5.206, "c": 8.825}, "sites": [["Sr", "1a", 0, 0, 0], ["Sr", "1g", 0, 0.5, 0.5], ["Ni", "1d", 0.5, 0, 0.5], ["Ni", "2q", 0, 0, 0.3443], ["Ni", "2r", 0, 0.5, 0.164], ["Cu", "1f", 0.5, 0.5, 0], ["Cu", "4v", 0.5, 0.249, 0.252]]}}, "values": {"formation_energy_eV_per_atom": 0.003, "energy_above_hull_meV_per_atom": 43, "cohesive_energy_eV_per_atom": 3.86, "band_gap_eV": 0.0, "states_at_fermi_level_per_eV_per_atom": 0.6, "unenhanced_sommerfeld_coefficient_mJ_per_K2_per_mol_of_atoms": 1.42, "density_g_per_cm3": 7.39, "volume_Å3_per_atom": 14.72, "magnetic_order": "ferromagnetic", "kind_of_order_is_decided_in_this_method": false, "net_moment_μB_per_formula_unit": 0.65, "dimensions_of_bonding": 3, "is_polar": false, "nearest_neighbours_Å": {"Ni–Ni": 2.39, "Ni–Cu": 2.43, "Sr–Ni": 2.91}, "neighbours": {"Sr1": "6 Ni (4 at 2.94 and 2 at 3.00 Å) and 12 Cu (8 at 3.22 and 4 at 3.24 Å)", "Sr2": "10 Ni (4 at 2.91, 2 at 2.93 and 4 at 3.24 Å) and 8 Cu at 3.19 Å", "Ni1": "4 Ni at 2.39 Å, 4 Cu at 2.51 Å and 4 Sr at 3.24 Å [icosahedron]", "Ni2": "5 Ni (2 at 2.39, 1 at 2.72 and 2 at 3.02 Å), 4 Cu at 2.48 Å and 3 Sr (2 at 2.91 and 1 at 3.00 Å)", "Ni3": "6 Cu (2 at 2.43 and 4 at 2.48 Å), 3 Ni (1 at 2.86 and 2 at 3.02 Å) and 3 Sr (1 at 2.93 and 2 at 2.94 Å)", "Cu1": "4 Ni at 2.43 Å, 4 Cu at 2.55 Å and 4 Sr at 3.24 Å [icosahedron]", "Cu2": "5 Ni (4 at 2.48 and 1 at 2.51 Å), 3 Cu (1 at 2.55, 1 at 2.57 and 1 at 2.58 Å) and 4 Sr (2 at 3.19 and 2 at 3.22 Å) [icosahedron]"}, "shortest_distances_of_other_pairs_Å": {"Sr–Sr": 3.93}, "lowest_mixture_of_other_formulas": [{"formula": "SrNiCu12", "space_group": "Fm-3c", "share_of_atoms": 0.486, "formation_energy_eV_per_atom": -0.049, "structure_is_by_analogy": true}, {"formula": "Sr2Ni3", "space_group": "P-3m1", "share_of_atoms": 0.33, "formation_energy_eV_per_atom": -0.048, "structure_is_from": "OQMD"}, {"formula": "Ni", "share_of_atoms": 0.184}], "energy_above_that_mixture_meV_per_atom": 43}, "notes_on_the_results": {"notes": ["Another state ties with parallel spins, which are shown by convention.", "Another structure of this formula, one from Alexandria in space group Pmmm too but with its atoms arranged differently, lies 30 meV per atom below the crystal. That structure has a formation energy of −0.027 eV per atom and 14.7 Å³ per atom, and is listed with 12 atoms in its primitive cell. On its own mesh of k-points, that structure's gap is zero in r²SCAN.", "The magnetic order is undecided, since the lowest states are too close to rank with confidence. DFT often gives a metal weak moments that the real one lacks, so this one's may not be real."]}, "run_times": {"relaxation_and_ground_state": ["The learned potential PET-OMat, first guess at the structure, which DFT may not use (12 atoms): 10 s on 4 vCPUs (AMD EPYC).", "r²SCAN single point, 9 runs (12 atoms): from 18 s (48 k-points, spin-polarised) to 73 s (180 k-points, spin-polarised, light settings) on 4 vCPUs (Intel Xeon), summing to 6.2 min.", "r²SCAN single point, 16 runs (spin-polarised): from 33 s (12 atoms, 504 k-points) to 2.1 min (24 atoms, 96 k-points, light settings) on 16 vCPUs, summing to 18 min.", "r²SCAN relaxation, 2 runs (12 atoms, 210 k-points, spin-polarised): 37 s (6 steps) and 42 s (5 steps) on 16 vCPUs (Intel Xeon).", "r²SCAN single point with band energies (12 atoms, 504 k-points, bands at 236 k-points, spin-polarised): 58 s on 16 vCPUs (Intel Xeon).", "Together these used 5.8 vCPU-hours."]}}